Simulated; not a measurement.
{"series": "Responses to fields and strains: Fluorite oxides, in a cell of 32 formula units, as a (111) film at -3% strain", "what_changes": "the host", "about": "These values are gathered from the members' own records, and the series may have further members that aren't given here. A pair of members is compared in the methods that have both. The methods disagree on it if two put it in opposite orders, each by more than any stated margin, and it's otherwise too close to tell if one is within that margin. Signs are counted likewise. A percentage is null where the mean size is within the margin. Agreement between methods doesn't show that they're right.", "quantities": [{"quantity": "the polar phase's static permittivity normal to the film", "methods_and_checks": ["DFT, for one domain at 0 K, from structures that the learned potential PET-MAD proposed. Each functional has its own relaxations. Against measurements, the static permittivity of stress-free cells in r²SCAN+rVV10 had errors of −31 to +145% (8 values) in HfO2 and its alloys and −11 to +27% (6 values) in ZrO2 and its alloys."], "members": [{"member": "Hf0.5Zr0.5O2", "r²SCAN+rVV10": 23.4, "r²SCAN": 24.1, "PBEsol": 24.7, "LDA": 23.1}, {"member": "HfO2", "r²SCAN+rVV10": 21.6, "r²SCAN": 22.3, "PBEsol": 23.0, "LDA": 21.7}, {"member": "ZrO2", "r²SCAN+rVV10": 25.4, "r²SCAN": 26.2, "PBEsol": 26.7, "LDA": 24.8}], "agreement": {"margin": 0.2, "all methods": {"on_each_member's_sign": {"agree": 3, "disagree": 0}, "on_each_pair's_order": {"agree": 3, "disagree": 0}}, "r²SCAN against r²SCAN+rVV10": {"on_each_member's_sign": {"agree": 3, "disagree": 0}, "on_each_pair's_order": {"agree": 3, "disagree": 0}, "mean_difference": 0.733, "mean_absolute_difference_as_percent_of_the_mean_size": 3.1, "mean_absolute_difference_in_changes_between_members_as_percent_of_their_mean_size": 2.6}, "PBEsol against r²SCAN+rVV10": {"on_each_member's_sign": {"agree": 3, "disagree": 0}, "on_each_pair's_order": {"agree": 3, "disagree": 0}, "mean_difference": 1.33, "mean_absolute_difference_as_percent_of_the_mean_size": 5.7, "mean_absolute_difference_in_changes_between_members_as_percent_of_their_mean_size": 2.6}, "LDA against r²SCAN+rVV10": {"on_each_member's_sign": {"agree": 3, "disagree": 0}, "on_each_pair's_order": {"agree": 3, "disagree": 0}, "mean_difference": -0.267, "mean_absolute_difference_as_percent_of_the_mean_size": 1.4, "mean_absolute_difference_in_changes_between_members_as_percent_of_their_mean_size": 18.4}}}, {"quantity": "the polar phase's e33, in C/m²", "methods_and_checks": ["DFT, for one domain at 0 K, from structures that the learned potential PET-MAD proposed. Each functional has its own relaxations. Signs are for an axis along the polarisation, as counted from the fluorite structure. This quantity wasn't checked against measurements in HfO2 or ZrO2."], "members": [{"member": "Hf0.5Zr0.5O2", "r²SCAN+rVV10": -2.35, "r²SCAN": -2.08, "PBEsol": -2.24, "LDA": -2.56}, {"member": "HfO2", "r²SCAN+rVV10": -2.07, "r²SCAN": -1.83, "PBEsol": -1.98, "LDA": -2.23}, {"member": "ZrO2", "r²SCAN+rVV10": -2.74, "r²SCAN": -2.42, "PBEsol": -2.59, "LDA": -2.99}], "agreement": {"margin": 0.015, "all methods": {"on_each_member's_sign": {"agree": 3, "disagree": 0}, "on_each_pair's_order": {"agree": 3, "disagree": 0}}, "r²SCAN against r²SCAN+rVV10": {"on_each_member's_sign": {"agree": 3, "disagree": 0}, "on_each_pair's_order": {"agree": 3, "disagree": 0}, "mean_difference": 0.277, "mean_absolute_difference_as_percent_of_the_mean_size": 11.6, "mean_absolute_difference_in_changes_between_members_as_percent_of_their_mean_size": 11.9}, "PBEsol against r²SCAN+rVV10": {"on_each_member's_sign": {"agree": 3, "disagree": 0}, "on_each_pair's_order": {"agree": 3, "disagree": 0}, "mean_difference": 0.117, "mean_absolute_difference_as_percent_of_the_mean_size": 4.9, "mean_absolute_difference_in_changes_between_members_as_percent_of_their_mean_size": 9.0}, "LDA against r²SCAN+rVV10": {"on_each_member's_sign": {"agree": 3, "disagree": 0}, "on_each_pair's_order": {"agree": 3, "disagree": 0}, "mean_difference": -0.207, "mean_absolute_difference_as_percent_of_the_mean_size": 8.7, "mean_absolute_difference_in_changes_between_members_as_percent_of_their_mean_size": 13.4}}}, {"quantity": "the polar phase's d33 with its plane clamped, in pm/V", "methods_and_checks": ["DFT, for one domain at 0 K, from structures that the learned potential PET-MAD proposed. Each functional has its own relaxations. Signs are for an axis along the polarisation, as counted from the fluorite structure. This quantity wasn't checked against measurements in HfO2 or ZrO2."], "members": [{"member": "Hf0.5Zr0.5O2", "r²SCAN+rVV10": -3.88, "r²SCAN": -4.24, "PBEsol": -3.89, "LDA": -3.5}, {"member": "HfO2", "r²SCAN+rVV10": -3.03, "r²SCAN": -3.32, "PBEsol": -3.1, "LDA": -2.71}, {"member": "ZrO2", "r²SCAN+rVV10": -4.55, "r²SCAN": -4.96, "PBEsol": -4.5, "LDA": -4.16}], "agreement": {"margin": 0.05, "all methods": {"on_each_member's_sign": {"agree": 3, "disagree": 0}, "on_each_pair's_order": {"agree": 3, "disagree": 0}}, "r²SCAN against r²SCAN+rVV10": {"on_each_member's_sign": {"agree": 3, "disagree": 0}, "on_each_pair's_order": {"agree": 3, "disagree": 0}, "mean_difference": -0.353, "mean_absolute_difference_as_percent_of_the_mean_size": 9.2, "mean_absolute_difference_in_changes_between_members_as_percent_of_their_mean_size": 7.9}, "PBEsol against r²SCAN+rVV10": {"on_each_member's_sign": {"agree": 3, "disagree": 0}, "on_each_pair's_order": {"agree": 3, "disagree": 0}, "mean_difference": -0.01, "mean_absolute_difference_as_percent_of_the_mean_size": 1.1, "mean_absolute_difference_in_changes_between_members_as_percent_of_their_mean_size": 7.9}, "LDA against r²SCAN+rVV10": {"on_each_member's_sign": {"agree": 3, "disagree": 0}, "on_each_pair's_order": {"agree": 3, "disagree": 0}, "mean_difference": 0.363, "mean_absolute_difference_as_percent_of_the_mean_size": 9.5, "mean_absolute_difference_in_changes_between_members_as_percent_of_their_mean_size": 4.6}}}, {"quantity": "the tetragonal phase's static permittivity normal to the film, with its fourfold axis at about 55° to the film's normal", "methods_and_checks": ["DFT, for one domain at 0 K, from structures that the learned potential PET-MAD proposed. Each functional has its own relaxations. Against measurements, the static permittivity of stress-free cells in r²SCAN+rVV10 had errors of −31 to +145% (8 values) in HfO2 and its alloys and −11 to +27% (6 values) in ZrO2 and its alloys."], "members": [{"member": "Hf0.5Zr0.5O2", "note": "In every method the tetragonal cell has distorted with the cell's own period, and only 0% of the Hf and Zr that could have eight bonds keep them. That can halve its permittivity.", "r²SCAN+rVV10": 13.4, "r²SCAN": 12.6, "PBEsol": 13.2, "LDA": 15.2}, {"member": "HfO2", "note": "In every method the tetragonal cell has distorted with the cell's own period, and only 0% of the Hf and Zr that could have eight bonds keep them. That can halve its permittivity.", "r²SCAN+rVV10": 11.9, "r²SCAN": 11.3, "PBEsol": 11.9, "LDA": 12.7}, {"member": "ZrO2", "note": "In r²SCAN+rVV10, r²SCAN and PBEsol the tetragonal cell has distorted with the cell's own period, and only 0% of the Hf and Zr that could have eight bonds keep them. That can halve its permittivity. The other methods are in a less distorted form.", "r²SCAN+rVV10": 15.2, "r²SCAN": 13.9, "PBEsol": 14.7, "LDA": 32.6}], "agreement": {"margin": 0.2, "all methods": {"on_each_member's_sign": {"agree": 3, "disagree": 0}, "on_each_pair's_order": {"agree": 3, "disagree": 0}}, "r²SCAN against r²SCAN+rVV10": {"on_each_member's_sign": {"agree": 3, "disagree": 0}, "on_each_pair's_order": {"agree": 3, "disagree": 0}, "mean_difference": -0.9, "mean_absolute_difference_as_percent_of_the_mean_size": 6.7, "mean_absolute_difference_in_changes_between_members_as_percent_of_their_mean_size": 21.2}, "PBEsol against r²SCAN+rVV10": {"on_each_member's_sign": {"agree": 3, "disagree": 0}, "on_each_pair's_order": {"agree": 3, "disagree": 0}, "mean_difference": -0.233, "mean_absolute_difference_as_percent_of_the_mean_size": 1.7, "mean_absolute_difference_in_changes_between_members_as_percent_of_their_mean_size": 15.2}, "LDA against r²SCAN+rVV10": {"on_each_member's_sign": {"agree": 3, "disagree": 0}, "on_each_pair's_order": {"agree": 3, "disagree": 0}, "mean_difference": 6.67, "mean_absolute_difference_as_percent_of_the_mean_size": 49.4, "mean_absolute_difference_in_changes_between_members_as_percent_of_their_mean_size": 503.0}}}, {"quantity": "the monoclinic phase's static permittivity normal to the film, with its long axis (when stress-free) at about 55° to the film's normal, its twofold axis at about 55° to the film's normal and the normal within its acute angle", "methods_and_checks": ["DFT, for one domain at 0 K, from structures that the learned potential PET-MAD proposed. Each functional has its own relaxations. Against measurements, the static permittivity of stress-free cells in r²SCAN+rVV10 had errors of −31 to +145% (8 values) in HfO2 and its alloys and −11 to +27% (6 values) in ZrO2 and its alloys."], "members": [{"member": "HfO2", "note": "In every method the monoclinic cell lies 37 to 42% of the way from the pure phase to the tetragonal phase, so its permittivity can be far from an undistorted one's.", "r²SCAN+rVV10": 18.4, "r²SCAN": 18.7, "PBEsol": 19.2, "LDA": 18.7}, {"member": "ZrO2", "r²SCAN+rVV10": 22.0, "LDA": 21.6}], "agreement": {"margin": 0.2, "all methods": {"on_each_member's_sign": {"agree": 2, "disagree": 0}, "on_each_pair's_order": {"agree": 1, "disagree": 0}}, "LDA against r²SCAN+rVV10": {"on_each_member's_sign": {"agree": 2, "disagree": 0}, "on_each_pair's_order": {"agree": 1, "disagree": 0}, "mean_difference": -0.05, "mean_absolute_difference_as_percent_of_the_mean_size": 1.7, "mean_absolute_difference_in_changes_between_members_as_percent_of_their_mean_size": 19.4}}}]}